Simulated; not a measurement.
{"formula": "InNbS2", "space_group": "P-6m2", "property": "electron–phonon coupling and superconductivity", "method": {"name": "Harmonic phonons and their coupling to the electrons by linear response in r²SCAN, without spin–orbit coupling, and then the isotropic Eliashberg equations, with an assumed μ* of 0.13, the conventional value (arXiv:cond-mat/9604124), which we take at the phonons' root mean square energy", "program": "dft", "known_error": "In our tests on 39 superconductors it gave 0.3 to 5.5 times the measured transition temperature, and typically 1.3 times, on 20 its λ was typically 1.5 times the value inferred from experiment, and a few metals that hardly superconduct, or don't, got transitions of up to 12 K."}, "notes": ["The mesh of phonons stands for a supercell 13 Å wide. The electrons' smearing of 0.4 eV, with which the phonons were calculated, can hide a weak charge-density wave. For the sums over the Fermi surface, the phonons and their coupling were interpolated onto a much denser mesh.", "Our own script gets the gap at 0 K, which is Δ and not 2Δ, from the isotropic transition by Mitrović's fit, the coherence length from that gap, and the penetration depth from λ and the plasma energy, as means over directions for a crystal without defects."], "caution": "Some of these results are doubtful; see the notes after them.", "values": {"electron_phonon_coupling_lambda": 0.7, "lambda_by_the_element_that_moves": {"In": 0.4, "Nb": 0.15, "S": 0.15}, "three_lowest_branches_share_of_lambda_percent": 57, "most_strongly_coupled_share_of_the_zone_that_gives_half_of_lambda_percent": 34, "superconducting_temperature_K": 2.4, "superconducting_temperature_at_other_mu_star_K": {"0.10": 3.3, "0.16": 1.6}, "superconducting_temperature_anisotropic_K": 3.0, "superconducting_temperature_by_mcmillans_formula_K": 3.1, "superconducting_temperature_by_allen_and_dynes_formula_K": 3.2, "superconducting_gap_meV": 0.37, "gap_spread_percent": 100, "london_penetration_depth_nm": 82, "coherence_length_nm": 140, "sommerfeld_coefficient_with_phonon_enhancement_mJ_per_K2_per_mol_of_formula_units": 6.9, "states_of_both_spins_at_fermi_level_per_eV_per_atom": 0.43, "plasma_energy_eV": 3.1, "root_mean_square_fermi_speed_1e6_m_per_s": 0.43, "coupling_weighted_logarithmic_mean_phonon_energy_meV": 9.7, "coupling_weighted_root_mean_square_phonon_energy_meV": 20, "lambda_times_mean_square_phonon_energy_meV2": 290, "phonon_energy_below_which_half_of_lambda_lies_meV": 10, "highest_phonon_energy_meV": 53}, "structure": {"cell": {"a": 3.324, "c": 8.715}, "sites": [["In", "1a", 0, 0, 0], ["Nb", "1d", "1/3", "2/3", 0.5], ["S", "2g", 0, 0, 0.3212]], "relaxed_in": "r²SCAN", "starting_structure": "a calculated one from the Materials Project"}, "ground_state": {"method": "r²SCAN", "program": "dft", "energy_above_hull_meV_per_atom": 0, "magnetic_order": "none"}, "notes_on_the_results": {"notes": ["The density of states is averaged over much less than 0.1 eV, and a mean over that range differs from it.", "The anisotropic transition temperature is from equations that let the gap vary over the Fermi surface, and follow the density of states away from the Fermi level. At a quarter of that temperature, the middle 90% of the states at the Fermi level have gaps of 0.22 to 0.64 meV, a spread of 104% of their mean.", "With an eighth of the points on the mesh for the Fermi surface, λ comes out 6% lower, and the transition 0.7 K lower. The density of states on the mesh for the Fermi surface is 5% above the converged one, so λ is probably about as much too high. The figure that is given for the states at the Fermi level is the converged one, and not the mesh's. The phonons' own mesh wasn't refined."]}, "run_times": {"this_property": ["r²SCAN single point (4 atoms, 147 k-points): 5 s on 4 vCPUs (AMD EPYC).", "r²SCAN relaxation (4 atoms, 605 k-points, 3 steps): 10 s on 4 vCPUs (AMD EPYC).", "r²SCAN relaxation (4 atoms, 3,200 k-points, 3 steps): 8 s on 16 vCPUs (AMD EPYC).", "r²SCAN DFPT electron–phonon coupling with its ground state, Boltzmann resistivity and Eliashberg equations (4 atoms, 864 k-points, 32-point q-mesh, 6,912-point fine k- and q-mesh): 26 min on 16 vCPUs (AMD EPYC).", "Together these used 7.0 vCPU-hours."]}}